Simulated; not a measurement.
{"formula": "Ti2Co2In", "space_group": "Immm", "property": "orbital make-up of the electronic states", "method": {"name": "r²SCAN, with Löwdin's projections of the states", "program": "our DFT code", "known_error": "In our tests on 61 crystals, our DFT code and VASP agreed within 0.05 eV on a centre and 1 point on a share nine times in ten, but another choice of orbitals often changes a share by 10 to 60% of itself, and typically moves a centre by 0.1 eV, or by 0.3 for an early metal's d and 0.7 for a metal's p."}, "notes": ["Our DFT code projects the states on free atoms' orbitals, made orthogonal by Löwdin's method, and our own script averages over energy, so counts and shares are approximate.", "A shell's centre is the mean energy of the middle 80% of its filled states, over all its element's atoms, and its marks are the means around their 10% and 90% points. Its count includes its share of the bonds, so a formally empty shell has one too.", "Energies are from the Fermi level, and states are counted down to −12 eV, or −17 for Ti 3d, In 5s and In 5p. A shell may have gaps between its marks, so its centre is a mean and needn't be a level. Weight in a distant band can pull a mark far out, and the centre too.", "Densities of states are of both spins, and are converged to about 5%, except beside narrow peaks and in dips. Those at the Fermi level are averaged over about 0.1 eV, so beside a steep edge they take in its tail.", "The rest of the states lies in shells that aren't named, such as most elements' outer s, or in no orbital, as between the atoms. Most metals' empty p shells aren't projected on, so their neighbours' counts and shares take in part of that weight.", "These states are calculated without spin–orbit coupling, which would split In 5p.", "The remaining notes are on the crystal's structure and ground state.", "r²SCAN puts the magnetic metals Cr, Fe and Co too low in energy beside many of their compounds, so one that has been made can seem unstable, most of all where that element is among its competing phases.", "r²SCAN can give a metal moments that are too large, or that the real one lacks, and can choose the wrong order."], "caution": "The crystal's structure or ground state is in some doubt; see the notes after the results.", "structure": {"cell": {"a": 4.314, "b": 5.165, "c": 6.762}, "sites": [["Ti", "4i", 0, 0, 0.2911], ["Co", "4g", 0, 0.2896, 0], ["In", "2b", 0, 0.5, 0.5]], "relaxed_in": "r²SCAN", "starting_structure": "a guess, made by putting other elements into a structure that a learned potential had relaxed, and scaling its cell"}, "values": {"filled_shells": {"Ti 3d": {"electrons_per_atom": 2.9, "centre_eV": -1.96, "lower_mark_eV": -4.2, "upper_mark_eV": -0.4}, "Co 3d": {"electrons_per_atom": 7.8, "centre_eV": -2.38, "lower_mark_eV": -3.8, "upper_mark_eV": -1.1}, "In 5s": {"electrons_per_atom": 1.2, "centre_eV": -6.87, "lower_mark_eV": -8.3, "upper_mark_eV": -3.3}, "In 5p": {"electrons_per_atom": 2.8, "centre_eV": -3.22, "lower_mark_eV": -5.4, "upper_mark_eV": -0.8}}, "states_at_the_fermi_level_per_eV_per_atom": 0.64, "mean_states_per_eV_per_atom_in_ranges_from_the_fermi_level": {"−1.5 to 0 eV": 0.84, "−0.3 to 0 eV": 0.66, "0 to 0.3 eV": 0.73, "0 to 1.5 eV": 1.2}, "shares_at_the_fermi_level_percent": {"Ti 3d": 60, "Co 3d": 26, "In 5p": 6, "the rest": 7}, "states_at_the_fermi_level_per_eV_per_atom_of_its_element": {"Ti 3d": 0.96, "Co 3d": 0.42, "In 5s": 0.011, "In 5p": 0.2}}, "ground_state": {"method": "r²SCAN", "program": "our DFT code", "energy_above_hull_meV_per_atom": 202, "magnetic_order": "antiferromagnetic"}, "notes_on_the_results": {"notes": ["Within 1.5 eV of the Fermi level the density of states, per eV and atom and averaged over about 0.1 eV, is highest (1.70) at −1.35 eV. Within 1.5 eV of the Fermi level it is lowest (0.58) at −0.45 eV.", "The remaining notes are on the crystal's structure and ground state.", "Another structure of this formula, one built by analogy with a form of Ti₂Ni₂In, in space group P4/mbm, lies 107 meV per atom below the crystal."]}, "run_times": {"this_property": ["Our DFT code, r²SCAN single point with density of states (10 atoms, 336 k-points, 1,950-point k-mesh for the density of states, spin-polarised): 41 s on 16 vCPUs (Intel Xeon)."]}}